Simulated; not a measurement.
{"formula": "GaSb", "space_group": "P6_3mc", "property": "band gap", "method": {"name": "HSE06, without phonons or spin–orbit coupling, but for the values that name the coupling", "program": "dft"}, "notes": ["The change that spin–orbit coupling makes to the gap is from HSE06 made self-consistent with it.", "In our tests on 16 gaps under 4 eV, HSE06 with the coupling was 0.2 eV narrower than measured on average, and it can be 1 eV narrower in an ionic crystal.", "The remaining notes are on the crystal's structure and ground state.", "The ground state's two gaps alone don't show whether spin–orbit coupling has inverted the bands."], "structure": {"cell": {"a": 4.301, "c": 7.094}, "sites": [["Ga", "2b", "1/3", "2/3", 0], ["Sb", "2b", "1/3", "2/3", 0.3737]], "relaxed_in": "r²SCAN+rVV10", "starting_structure": "a calculated one from the Materials Project"}, "values": {"band_gap_eV": 0.74, "gap_type": "direct", "valence_top_at": "Γ", "conduction_bottom_at": "Γ", "least_direct_gap_eV": 0.74, "band_gap_with_spin_orbit_eV": 0.48, "least_direct_gap_with_spin_orbit_eV": 0.48}, "measured": ["Measured on GaSb (P63mc): band gap 0.84 eV (nanostructure, monochromated valence EELS onset)."], "ground_state": {"method": "r²SCAN+rVV10", "program": "dft", "energy_above_hull_meV_per_atom": 12, "band_gap_eV": 0.42, "band_gap_with_spin_orbit_eV": 0.19, "magnetic_order": "none"}, "notes_on_the_results": {"notes": ["The remaining notes are on the crystal's structure and ground state.", "The crystal lies 12 meV per atom above another structure of this formula, one from the Materials Project in space group F-43m."], "on_the_method": {"known_error": "In our tests on 27 semiconductors to which it gave under 1 eV, HSE06 missed the measured gap by 0.2 eV on average."}}, "run_times": {"this_property": ["HSE06 single point with band energies (4 atoms, 196 k-points, bands at 3 k-points): 17 s on 16 vCPUs (AMD EPYC).", "HSE06+SOC single point (4 atoms, 196 k-points): 64 s on 16 vCPUs (AMD EPYC).", "HSE06+SOC single point with band energies (4 atoms, 196 k-points, bands at 3 k-points): 2.1 min on 16 vCPUs (AMD EPYC).", "Together these used 55 vCPU-minutes."]}}